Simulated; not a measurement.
{"formula": "Y3RhIn2Al3", "space_group": "P-62m", "property": "Bader charges", "method": {"name": "r²SCAN, with Bader's analysis of the density", "program": "our DFT code", "known_error": "In our tests on over 100 crystals, our DFT code's and VASP's mean charges of an element differed by 0.01 e in the median, and by about 0.3 e at most, in perchlorates, where our DFT code's match a calculation with all the electrons."}, "notes": ["A Bader charge is not an oxidation state: in a salt it's usually smaller, and in an alloy it also counts how the atoms share the space.", "Our own script averages the atoms' charges, and gives any maximum of the density on a bond between two like atoms of a non-metal or metalloid to those atoms.", "Electrons between the atoms, as in an electride, count as an atom's unless the density has a maximum there."], "structure": {"cell": {"a": 7.158, "c": 4.423}, "sites": [["Y", "3f", 0.3998, 0, 0], ["Rh", "1a", 0, 0, 0], ["In", "2d", "1/3", "2/3", 0.5], ["Al", "3g", 0.779, 0, 0.5]], "relaxed_in": "r²SCAN", "starting_structure": "a calculated one from the Alexandria database"}, "values": {"mean_charges_e": {"Y": 1.59, "Rh": -2.95, "In": -1.79, "Al": 0.59}, "mean_basin_volumes_Å3": {"Y": 16.6, "Rh": 31.9, "In": 33.3, "Al": 15.9}}, "ground_state": {"method": "r²SCAN", "program": "our DFT code", "energy_above_hull_meV_per_atom": 15, "magnetic_order": "none"}, "run_times": {"this_property": ["Our DFT code, r²SCAN single point with Bader charges (9 atoms, 539 k-points): 22 s on 4 vCPUs (AMD EPYC)."]}}